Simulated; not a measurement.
{"formula": "Pd6GeSb", "space_group": "P4/mmm", "property": "orbital make-up of the electronic states", "method": {"name": "r²SCAN, with Löwdin's projections of the states", "program": "our DFT code", "known_error": "In our tests on 61 crystals, our DFT code and VASP agreed within 0.05 eV on a centre and 1 point on a share nine times in ten, but another choice of orbitals often changes a share by 10 to 60% of itself, and typically moves a centre by 0.1 eV, or by 0.3 for an early metal's d and 0.7 for a metal's p."}, "notes": ["Our DFT code projects the states on free atoms' orbitals, made orthogonal by Löwdin's method, and our own script averages over energy, so counts and shares are approximate.", "A shell's centre is the mean energy of the middle 80% of its filled states, over all its element's atoms, and its marks are the means around their 10% and 90% points. Its count includes its share of the bonds, so a formally empty shell has one too.", "Energies are from the Fermi level, and states are counted down to −12 eV, or −17 for Ge 4s, Ge 4p, Sb 5s and Sb 5p. A shell may have gaps between its marks, so its centre is a mean and needn't be a level. Weight in a distant band can pull a mark far out, and the centre too.", "Densities of states are of both spins, and are converged to about 5%, except beside narrow peaks and in dips. Those at the Fermi level are averaged over about 0.1 eV, so beside a steep edge they take in its tail.", "The rest of the states lies in shells that aren't named, such as most elements' outer s, or in no orbital, as between the atoms. Most metals' empty p shells aren't projected on, so their neighbours' counts and shares take in part of that weight.", "These states are calculated without spin–orbit coupling, which would split Sb 5p."], "structure": {"cell": {"a": 3.972, "c": 7.873}, "sites": [["Pd", "1a", 0, 0, 0], ["Pd", "1b", 0, 0, 0.5], ["Pd", "4i", 0, 0.5, 0.2413], ["Ge", "1c", 0.5, 0.5, 0], ["Sb", "1d", 0.5, 0.5, 0.5]], "relaxed_in": "r²SCAN", "starting_structure": "a calculated one from the Alexandria database"}, "values": {"filled_shells": {"Pd 4d": {"electrons_per_atom": 9.3, "centre_eV": -3.22, "lower_mark_eV": -5.3, "upper_mark_eV": -1.4}, "Ge 4s": {"electrons_per_atom": 1.5, "centre_eV": -8.96, "lower_mark_eV": -10.6, "upper_mark_eV": -1.6}, "Ge 4p": {"electrons_per_atom": 2.5, "centre_eV": -4.74, "lower_mark_eV": -6.3, "upper_mark_eV": -1.9}, "Sb 5s": {"electrons_per_atom": 1.6, "centre_eV": -10.15, "lower_mark_eV": -11.9, "upper_mark_eV": -1.8}, "Sb 5p": {"electrons_per_atom": 3.0, "centre_eV": -5.19, "lower_mark_eV": -6.8, "upper_mark_eV": -1.7}}, "states_at_the_fermi_level_per_eV_per_atom": 0.39, "mean_states_per_eV_per_atom_in_ranges_from_the_fermi_level": {"−1.5 to 0 eV": 0.61, "−0.3 to 0 eV": 0.27, "0 to 0.3 eV": 0.66, "0 to 1.5 eV": 0.48}, "shares_at_the_fermi_level_percent": {"Pd 4d": 55, "Sb 5p": 20, "Ge 4p": 12, "Sb 5s": 1, "Ge 4s": 1, "the rest": 11}, "states_at_the_fermi_level_per_eV_per_atom_of_its_element": {"Pd 4d": 0.28, "Ge 4s": 0.028, "Ge 4p": 0.36, "Sb 5s": 0.04, "Sb 5p": 0.63}}, "ground_state": {"method": "r²SCAN", "program": "our DFT code", "energy_above_hull_meV_per_atom": 83, "magnetic_order": "none"}, "notes_on_the_results": {"notes": ["Within 1.5 eV of the Fermi level the density of states, per eV and atom and averaged over about 0.1 eV, is highest (1.48) at the lower end of that range. Within 1.5 eV of the Fermi level it is lowest (0.16) at −0.40 eV."]}, "run_times": {"this_property": ["Our DFT code, r²SCAN single point with density of states (8 atoms, 405 k-points, 2,601-point k-mesh for the density of states): 12 s on 16 vCPUs (AMD EPYC)."]}}